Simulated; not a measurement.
{"formula": "Ag3ZnAl3", "space_group": "R3m", "property": "plasma frequency and Fermi velocity", "method": {"name": "r²SCAN", "program": "The DFT code and BoltzTraP2 26.3.1", "known_error": "In our tests on 28 metals, its plasma frequencies missed the measured ones by 13% in the median and were mostly too high, most of all in the magnets Fe and FeSn, at 1.7 and 2.6 times the measured."}, "notes": ["BoltzTraP2 interpolated the bands from 489 irreducible k-points. The sums over the Fermi surface are at 300 K, without spin–orbit coupling. The plasma frequency is Drude's, unscreened. All electrons are taken to have one mean free path λ, which isn't calculated. Correlations that make electrons heavier are left out."], "values": {"plasma_frequency_eV": 6.58, "rms_fermi_velocity_1e5_m_per_s": 11.6, "resistivity_times_mean_free_path_1e-16_ohm_m2": 13.8, "lowest_plasma_frequency_eV": 6.4, "highest_plasma_frequency_eV": 6.66, "resistivity_times_mean_free_path_along_best_axis_1e-16_ohm_m2": 13.7, "resistivity_times_mean_free_path_along_worst_axis_1e-16_ohm_m2": 14.0}, "structure": {"cell": {"a": 8.723, "c": 5.456}, "sites": [["Ag", "9b", 0.1589, 0.8411, 0], ["Zn", "3a", 0, 0, 0.7431], ["Al", "9b", 0.1578, 0.8422, 0.4978]], "relaxed_in": "r²SCAN", "starting_structure": "a calculated one from the Alexandria database"}, "ground_state": {"method": "r²SCAN", "program": "dft", "energy_above_hull_meV_per_atom": 86, "magnetic_order": "none"}, "notes_on_the_results": {"notes": ["The plasma frequency is 6.66 eV in the ab plane and 6.40 along c, with a root mean square of 6.58. On their own k-mesh, these sums have 0.21 states per eV and atom at the Fermi level.", "The resistivity times λ is 13.7 × 10⁻¹⁶ Ω m² in the ab plane and 14.0 along c, with a harmonic mean of 13.8."]}, "run_times": {"this_property": ["r²SCAN single point with band energies, 2 runs (7 atoms, 448 k-points): 14 s (bands at 85 k-points) and 23 s (bands at 189 k-points) on 4 vCPUs (AMD EPYC).", "r²SCAN single point with band energies, 3 runs (7 atoms, 448 k-points): from 9 s (bands at 320 k-points) to 19 s (bands at 489 k-points) on 16 vCPUs (AMD EPYC), summing to 41 s.", "BoltzTraP2, band interpolation and Boltzmann transport, 3 runs (7 atoms, 6 bands): from 10 s (189 irreducible k-points) to 13 s (489 irreducible k-points) on 4 vCPUs (AMD EPYC), summing to 36 s.", "Together these used 16 vCPU-minutes."]}}